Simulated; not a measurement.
{"formula": "SrZn2InAl", "space_group": "I4mm", "property": "relaxed structure and formation energy", "method": {"name": "r²SCAN", "program": "dft", "known_error": "On alloys and other crystals with few anions or none in our tests, it missed measured formation enthalpies by 0.05 eV per atom and volumes by 1.5% on average. Its competing phases and elements may have used any of our builds. Put on one zero, their energies agreed within 0.13 meV per atom in nine of ten, but about one magnetic run in fifty ended in another state."}, "notes": ["A learned potential took the relaxation's first steps, and DFT finished it. No distortion of lower symmetry was looked for, except any that an order of spins or orbitals brings, so the crystal may be unstable against one.", "The hull is built from a list of measured and predicted phases of these elements, in the same method. Most of those were relaxed by a learned potential and then loosely by DFT, which in a few left the potential's cell as it was.", "The states at the Fermi level are averaged over about 0.1 eV.", "Our list of phases has no other structure of this formula, so none was compared."], "values": {"formation_energy_eV_per_atom": -0.302, "energy_above_hull_meV_per_atom": 78, "cohesive_energy_eV_per_atom": 2.45, "band_gap_eV": 0.0, "states_at_fermi_level_per_eV_per_atom": 0.35, "unenhanced_sommerfeld_coefficient_mJ_per_K2_per_mol_of_atoms": 0.82, "density_g_per_cm3": 5.31, "volume_Å3_per_atom": 22.54, "magnetic_order": "none", "dimensions_of_bonding": 3, "is_polar": true, "nearest_neighbours_Å": {"Zn–Al": 2.58, "Zn–In": 2.74, "Sr–In": 3.46}, "neighbours": {"Sr": "4 In at 3.46 Å, 4 Al at 3.46 Å and 8 Zn (4 at 3.48 and 4 at 3.70 Å)", "Zn": "2 Al at 2.58 Å, 2 In at 2.74 Å, 4 Zn at 3.17 Å and 4 Sr (2 at 3.48 and 2 at 3.70 Å) [distorted cuboctahedron]", "In": "4 Zn at 2.74 Å, 1 Al at 2.75 Å and 4 Sr at 3.46 Å", "Al": "4 Zn at 2.58 Å, 1 In at 2.75 Å and 4 Sr at 3.46 Å"}, "lowest_mixture_of_other_formulas": [{"formula": "Sr4Zn51", "space_group": "R-3", "share_of_atoms": 0.314, "formation_energy_eV_per_atom": -0.219, "structure_is_from": "the Materials Project"}, {"formula": "SrIn2", "space_group": "P6_3/mmc", "share_of_atoms": 0.3, "formation_energy_eV_per_atom": -0.621, "structure_is_from": "the Materials Project"}, {"formula": "SrZnAl3", "space_group": "I4mm", "share_of_atoms": 0.229, "formation_energy_eV_per_atom": -0.316, "structure_is_by_analogy": true}, {"formula": "SrZn2Al2", "space_group": "I4/mmm", "share_of_atoms": 0.157, "formation_energy_eV_per_atom": -0.329, "structure_is_by_analogy": true}], "energy_above_that_mixture_meV_per_atom": 78}, "structure": {"cell": {"a": 4.488, "c": 11.191}, "sites": [["Sr", "2a", 0, 0, 0], ["Zn", "4b", 0, 0.5, 0.2373], ["In", "2a", 0, 0, 0.3772], ["Al", "2a", 0, 0, 0.6231]], "relaxed_in": "r²SCAN", "before_relaxation": {"source": "a calculated one from the Open Quantum Materials Database", "space_group": "I4mm", "cell": {"a": 4.47, "c": 11.392}, "sites": [["Sr", "2a", 0, 0, 0], ["Zn", "4b", 0, 0.5, 0.2366], ["In", "2a", 0, 0, 0.3792], ["Al", "2a", 0, 0, 0.6217]]}}, "notes_on_the_results": {"notes": ["The formation energy is relative to fcc Sr (ferromagnetic in r²SCAN, unlike the real metal; the moments lower that metal by about 8 meV per Sr atom), hcp Zn, tetragonal In and fcc Al.", "No lower state came from starting with parallel spins."]}, "run_times": {"relaxation_and_ground_state": ["The learned potential PET-MAD, first guess at the structure, which DFT may not use (5 atoms): 11 s on 4 vCPUs (AMD EPYC).", "r²SCAN single point, 5 runs (5 atoms): from 3 s (288 k-points, light settings) to 7 s (864 k-points) on 4 vCPUs (AMD EPYC), summing to 25 s.", "r²SCAN relaxation (5 atoms, 400 k-points, 5 steps): 7 s on 4 vCPUs (AMD EPYC).", "r²SCAN single point with band energies (5 atoms, 400 k-points, bands at 184 k-points): 11 s on 4 vCPUs (AMD EPYC).", "Together these used 3.6 vCPU-minutes."]}}